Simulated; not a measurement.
{"formula": "Ta4SiSe8", "space_group": "F-43m", "property": "relaxed structure and formation energy", "method": {"name": "r²SCAN", "program": "dft", "known_error": "On compounds other than oxides and halides in our tests, it missed measured formation enthalpies by 0.06 eV per atom and volumes by 1.6% on average. Its competing phases and elements may have used one too. Put on one zero, their energies agreed within 0.13 meV per atom in nine of ten, but about one magnetic run in fifty ended in another state."}, "notes": ["A learned potential took the relaxation's first steps, and DFT finished it. No distortion of lower symmetry was looked for, except any that an order of spins or orbitals brings, so the crystal may be unstable against one.", "The values with spin–orbit coupling rest on a further run, with no atom moved. All the others leave it out.", "The hull is built from a list of measured and predicted phases of these elements, in the same method. Most of those were relaxed by a learned potential and then loosely by DFT, which in a few left the potential's cell as it was.", "In our tests the cohesive energies of 22 transition metals missed by 0.4 eV per atom on average, and a compound carries its elements' errors in proportion.", "The states at the Fermi level are averaged over about 0.1 eV.", "A label such as Se1 counts that element's sites, in the structure's order.", "The formation energy is relative to bcc Ta, diamond Si and trigonal Se.", "Our list of phases has no other structure of this formula, so none was compared."], "structure": {"cell": {"a": 10.399}, "sites": [["Ta", "16e", 0.3988, 0.3988, 0.3988], ["Si", "4a", 0, 0, 0], ["Se", "16e", 0.1327, 0.1327, 0.1327], ["Se", "16e", 0.6362, 0.6362, 0.6362]], "relaxed_in": "r²SCAN", "before_relaxation": {"source": "a guess, made by putting other elements into a structure that a learned potential had relaxed, and scaling its cell", "space_group": "F-43m", "cell": {"a": 10.434}, "sites": [["Ta", "16e", 0.3991, 0.3991, 0.3991], ["Si", "4a", 0, 0, 0], ["Se", "16e", 0.1348, 0.1348, 0.1348], ["Se", "16e", 0.6322, 0.6322, 0.6322]]}}, "values": {"formation_energy_eV_per_atom": -0.753, "energy_above_hull_meV_per_atom": 130, "cohesive_energy_eV_per_atom": 5.12, "band_gap_eV": 0.0, "states_at_fermi_level_per_eV_per_atom": 0.64, "unenhanced_sommerfeld_coefficient_mJ_per_K2_per_mol_of_atoms": 1.5, "density_g_per_cm3": 8.17, "volume_Å3_per_atom": 21.62, "magnetic_order": "none", "formation_energy_with_spin_orbit_eV_per_atom": -0.756, "band_gap_with_spin_orbit_eV": 0.0, "states_at_fermi_level_with_spin_orbit_per_eV_per_atom": 0.6, "dimensions_of_bonding": 3, "is_polar": false, "nearest_neighbours_Å": {"Si–Se": 2.39, "Ta–Se": 2.52}, "neighbours": {"Ta": "6 Se (3 at 2.52 and 3 at 2.81 Å) and 3 Ta at 2.98 Å [TaSe₆ octahedron, uneven bonds, angles 76 to 105°]", "Si": "4 Se at 2.39 Å [SiSe₄ tetrahedron]", "Se1": "1 Si at 2.39 Å and 3 Ta at 2.81 Å", "Se2": "3 Ta at 2.52 Å"}, "lowest_mixture_of_other_formulas": [{"formula": "Ta3SiSe6", "space_group": "Pnma", "share_of_atoms": 0.769, "formation_energy_eV_per_atom": -0.866, "structure_is_by_analogy": true}, {"formula": "TaSe2", "space_group": "R3m", "share_of_atoms": 0.231, "formation_energy_eV_per_atom": -0.939, "structure_is_from": "the Materials Project"}], "energy_above_that_mixture_meV_per_atom": 130}, "notes_on_the_results": {"notes": ["Through its 6 Se, Ta shares edges with 6 Ta, and corners with 3 Si. Through its 4 Se, Si shares corners with 12 Ta.", "No lower state came from starting with parallel or opposed spins."]}, "run_times": {"relaxation_and_ground_state": ["The learned potential PET-MAD, first guess at the structure, which DFT may not use (13 atoms): 18 s on 4 vCPUs (AMD EPYC).", "r²SCAN single point, 8 runs (13 atoms): from 11 s (5×5×5 k-mesh, light settings) to 36 s (5×5×5 k-mesh, spin-polarised, light settings) on 4 vCPUs (AMD EPYC), summing to 2.7 min.", "r²SCAN single point, 3 runs (26 atoms, 64 k-points, spin-polarised, light settings): 11 to 33 s each on 16 vCPUs (AMD EPYC), summing to 71 s.", "r²SCAN relaxation (13 atoms, 5×5×5 k-mesh, 6 steps): 31 s on 4 vCPUs (AMD EPYC).", "r²SCAN single point with band energies (13 atoms, 6×6×6 k-mesh, bands at 47 k-points): 37 s on 4 vCPUs (AMD EPYC).", "r²SCAN single point with density of states (13 atoms, 4×4×4 k-mesh, 8×8×8 k-mesh for the density of states): 19 s on 4 vCPUs (AMD EPYC).", "r²SCAN+SOC single point with density of states (13 atoms, 4×4×4 k-mesh, 8×8×8 k-mesh for the density of states): 25 s on 16 vCPUs (AMD EPYC).", "Together these used 43 vCPU-minutes."]}}